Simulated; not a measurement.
{"series": "Wet etching of Si(OH)₂F–OSiH₃, with 4 further water molecules", "what_changes": "the etchant", "about": "These values are gathered from the members' own records, and the series may have further members that aren't given here. A pair of members is compared in the methods that have both. The methods disagree on it if two put it in opposite orders, each by more than any stated margin, and it's otherwise too close to tell if one is within that margin. Signs are counted likewise. A percentage is null where the mean size is within the margin. Agreement between methods doesn't show that they're right.", "quantities": [{"quantity": "the free-energy barrier at 25 °C, in kJ/mol, as the largest rise from the separate reactants, their complex or an intermediate", "methods_and_checks": ["Each cluster is a free molecule, whose name gives the bond that breaks after a dash, or as atoms 1 and 2 of its SMILES, and one step's rate isn't a film's etch rate. The functionals' values are def2-TZVPD single points by PySCF 2.15.1, in SMD water unless another continuum is named, on B3LYP-D4's structures, which a learned potential proposed, and with B3LYP-D4's vibrations. Any CCSD(T) is Psi4 1.11's DLPNO, with MP2's correction to the basis limit and ωB97M-V's solvation. The separate reactants are the cluster alone, and the etchant with its waters, each at 1 mol/L but for water, which is pure. Every method's barrier is along the path whose top is the lowest found by ωB97M-V, though it may start from a minimum beside that path, and every method's highest free energy is on that same path, which needn't be the lowest by the other methods. These calculations missed their check against measurements. ωB97M-V's barriers are 13 kJ/mol (17%) off on average for molecules in water, and order 49 of 53 clearly different pairs rightly, but its differences are about as far off as the measured ones are large. Against films' etch rates it's 27 kJ/mol (30%) off for Si, Ge and their compounds, and 44 (54%) too low for metals' oxides. It orders only 24 of 35 clear pairs of films rightly, and wrongly makes nitride faster than silica in dilute HF, and Ge slower than Si in H₂O₂.", {"for": ["OH⁻", "H₃O⁺ (hydrolysis)"], "about": "Water's own path also runs in such a bath, so a barrier above water's doesn't mean that this etchant slows the step."}, {"for": ["H₃O⁺ (hydrolysis)"], "about": "H₃O⁺ has to stay beside the bond, and one of its own few waters attacks, so its barrier is probably higher than in a bath. "}], "members": [{"member": "water", "note": "Associative.", "ωB97M-V": 55.4, "PBE0-D3(BJ)": 56.4, "r²SCAN-D4": 49.1, "LC-ωPBE-D3(BJ)": 56.5, "ωB97M-V in C-PCM": 63.0}, {"member": "OH⁻", "note": "Associative.", "ωB97M-V": 60.3, "PBE0-D3(BJ)": 63.0, "r²SCAN-D4": 58.5, "LC-ωPBE-D3(BJ)": 61.5, "CCSD(T)": 65.8, "ωB97M-V in C-PCM": 50.5}, {"member": "H₃O⁺ (hydrolysis)", "note": "Associative.", "PBE0-D3(BJ)": 68.7, "r²SCAN-D4": 63.4, "LC-ωPBE-D3(BJ)": 70.6, "ωB97M-V in C-PCM": 87.1}, {"member": "HF", "note": "Associative.", "ωB97M-V": 38.6, "PBE0-D3(BJ)": 41.3, "r²SCAN-D4": 32.4, "LC-ωPBE-D3(BJ)": 42.6, "CCSD(T)": 48.7, "ωB97M-V in C-PCM": 49.6}, {"member": "F⁻", "note": "Associative.", "ωB97M-V": 75.8, "PBE0-D3(BJ)": 72.5, "r²SCAN-D4": 60.0, "LC-ωPBE-D3(BJ)": 87.8, "CCSD(T)": 80.5, "ωB97M-V in C-PCM": 63.5}, {"member": "HF₂⁻", "note": "Associative.", "ωB97M-V": 36.9, "PBE0-D3(BJ)": 41.5, "r²SCAN-D4": 27.7, "LC-ωPBE-D3(BJ)": 46.3, "ωB97M-V in C-PCM": 35.9}, {"member": "H₃PO₄", "note": "Associative.", "ωB97M-V": 63.7, "PBE0-D3(BJ)": 59.5, "r²SCAN-D4": 56.2, "LC-ωPBE-D3(BJ)": 61.5, "ωB97M-V in C-PCM": 72.4}]}, {"quantity": "the path's highest free energy above the separate reactants at 25 °C, in kJ/mol", "methods_and_checks": ["Each cluster is a free molecule, whose name gives the bond that breaks after a dash, or as atoms 1 and 2 of its SMILES, and one step's rate isn't a film's etch rate. The functionals' values are def2-TZVPD single points by PySCF 2.15.1, in SMD water unless another continuum is named, on B3LYP-D4's structures, which a learned potential proposed, and with B3LYP-D4's vibrations. Any CCSD(T) is Psi4 1.11's DLPNO, with MP2's correction to the basis limit and ωB97M-V's solvation. The separate reactants are the cluster alone, and the etchant with its waters, each at 1 mol/L but for water, which is pure. Every method's barrier is along the path whose top is the lowest found by ωB97M-V, though it may start from a minimum beside that path, and every method's highest free energy is on that same path, which needn't be the lowest by the other methods. These calculations missed their check against measurements. ωB97M-V's barriers are 13 kJ/mol (17%) off on average for molecules in water, and order 49 of 53 clearly different pairs rightly, but its differences are about as far off as the measured ones are large. Against films' etch rates it's 27 kJ/mol (30%) off for Si, Ge and their compounds, and 44 (54%) too low for metals' oxides. It orders only 24 of 35 clear pairs of films rightly, and wrongly makes nitride faster than silica in dilute HF, and Ge slower than Si in H₂O₂.", {"for": ["OH⁻", "H₃O⁺ (hydrolysis)"], "about": "Water's own path also runs in such a bath, so a barrier above water's doesn't mean that this etchant slows the step."}, {"for": ["H₃O⁺ (hydrolysis)"], "about": "H₃O⁺ has to stay beside the bond, and one of its own few waters attacks, so its barrier is probably higher than in a bath. "}], "members": [{"member": "water", "ωB97M-V": 55.4, "PBE0-D3(BJ)": 56.4, "r²SCAN-D4": 49.1, "LC-ωPBE-D3(BJ)": 56.5, "ωB97M-V in C-PCM": 63.0}, {"member": "OH⁻", "ωB97M-V": 32.7, "PBE0-D3(BJ)": 30.2, "r²SCAN-D4": 26.2, "LC-ωPBE-D3(BJ)": 36.6, "CCSD(T)": 41.7, "ωB97M-V in C-PCM": 18.8}, {"member": "H₃O⁺ (hydrolysis)", "PBE0-D3(BJ)": 68.7, "r²SCAN-D4": 63.4, "LC-ωPBE-D3(BJ)": 70.6, "ωB97M-V in C-PCM": 87.1}, {"member": "HF", "ωB97M-V": 38.6, "PBE0-D3(BJ)": 41.3, "r²SCAN-D4": 32.4, "LC-ωPBE-D3(BJ)": 42.6, "CCSD(T)": 48.7, "ωB97M-V in C-PCM": 49.6}, {"member": "F⁻", "ωB97M-V": 75.8, "PBE0-D3(BJ)": 72.5, "r²SCAN-D4": 60.0, "LC-ωPBE-D3(BJ)": 87.8, "CCSD(T)": 80.5, "ωB97M-V in C-PCM": 63.5}, {"member": "HF₂⁻", "ωB97M-V": 36.9, "PBE0-D3(BJ)": 41.5, "r²SCAN-D4": 27.7, "LC-ωPBE-D3(BJ)": 46.3, "ωB97M-V in C-PCM": 35.9}, {"member": "H₃PO₄", "ωB97M-V": 63.7, "PBE0-D3(BJ)": 59.5, "r²SCAN-D4": 56.2, "LC-ωPBE-D3(BJ)": 61.5, "ωB97M-V in C-PCM": 72.4}]}, {"quantity": "the free energy of the whole reaction with the neutral reagent, between separate molecules with no explicit water at 25 °C, in kJ/mol", "methods_and_checks": ["Each cluster is a free molecule, whose name gives the bond that breaks after a dash, or as atoms 1 and 2 of its SMILES, and one step's rate isn't a film's etch rate. The functionals' values are def2-TZVPD single points by PySCF 2.15.1, in SMD water unless another continuum is named, on B3LYP-D4's structures, which a learned potential proposed, and with B3LYP-D4's vibrations. Any CCSD(T) is Psi4 1.11's DLPNO, with MP2's correction to the basis limit and ωB97M-V's solvation. The separate reactants are the cluster alone, and the etchant with its waters, each at 1 mol/L but for water, which is pure.", "Against eight measured equilibria, ωB97M-V's net reactions are 28 kJ/mol (109%) too favourable for the four in which HF replaces a borate's OH, and 6 (47%) off on average for the rest.", {"for": ["HF"], "about": "Against the NBS tables (Wagman et al., J. Phys. Chem. Ref. Data 11, Suppl. 2, 1982), ωB97M-V in SMD hydrates a lone HF 14 kJ/mol (43%) too weakly, and a water 4 kJ/mol (16%) too strongly, which by itself makes the side with HF too high."}], "members": [{"member": "water", "ωB97M-V": 3.5, "PBE0-D3(BJ)": 3.8, "r²SCAN-D4": 2.5, "LC-ωPBE-D3(BJ)": 5.3, "CCSD(T)": 6.0, "ωB97M-V in C-PCM": 4.3}, {"member": "HF", "ωB97M-V": -25.3, "PBE0-D3(BJ)": -23.9, "r²SCAN-D4": -28.9, "LC-ωPBE-D3(BJ)": -22.0, "CCSD(T)": -24.2, "ωB97M-V in C-PCM": -21.9}, {"member": "H₃PO₄", "ωB97M-V": 17.0, "PBE0-D3(BJ)": 16.9, "r²SCAN-D4": 16.9, "LC-ωPBE-D3(BJ)": 16.7, "CCSD(T)": 17.7, "ωB97M-V in C-PCM": 18.8}], "agreement": {"margin": 4.0, "all methods": {"on_each_member's_sign": {"agree": 2, "disagree": 0, "too_close_to_tell": 1}, "on_each_pair's_order": {"agree": 3, "disagree": 0}}, "PBE0-D3(BJ) against ωB97M-V": {"on_each_member's_sign": {"agree": 2, "disagree": 0, "too_close_to_tell": 1}, "on_each_pair's_order": {"agree": 3, "disagree": 0}, "mean_difference": 0.533, "mean_absolute_difference_as_percent_of_the_mean_size": 3.9, "mean_absolute_difference_in_changes_between_members_as_percent_of_their_mean_size": 3.5}, "r²SCAN-D4 against ωB97M-V": {"on_each_member's_sign": {"agree": 2, "disagree": 0, "too_close_to_tell": 1}, "on_each_pair's_order": {"agree": 3, "disagree": 0}, "mean_difference": -1.57, "mean_absolute_difference_as_percent_of_the_mean_size": 10.3, "mean_absolute_difference_in_changes_between_members_as_percent_of_their_mean_size": 8.3}, "LC-ωPBE-D3(BJ) against ωB97M-V": {"on_each_member's_sign": {"agree": 2, "disagree": 0, "too_close_to_tell": 1}, "on_each_pair's_order": {"agree": 3, "disagree": 0}, "mean_difference": 1.6, "mean_absolute_difference_as_percent_of_the_mean_size": 11.8, "mean_absolute_difference_in_changes_between_members_as_percent_of_their_mean_size": 8.5}, "CCSD(T) against ωB97M-V": {"on_each_member's_sign": {"agree": 2, "disagree": 0, "too_close_to_tell": 1}, "on_each_pair's_order": {"agree": 3, "disagree": 0}, "mean_difference": 1.43, "mean_absolute_difference_as_percent_of_the_mean_size": 9.4, "mean_absolute_difference_in_changes_between_members_as_percent_of_their_mean_size": 4.3}, "ωB97M-V in C-PCM against ωB97M-V": {"on_each_member's_sign": {"agree": 2, "disagree": 0, "too_close_to_tell": 1}, "on_each_pair's_order": {"agree": 3, "disagree": 0}, "mean_difference": 2.0, "mean_absolute_difference_as_percent_of_the_mean_size": 13.1, "mean_absolute_difference_in_changes_between_members_as_percent_of_their_mean_size": 6.1}}}]}